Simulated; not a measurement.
{"formula": "La5In2Ga", "space_group": "Pbam", "property": "magnetic ground state among collinear orders", "method": {"name": "r²SCAN", "program": "dft", "known_error": "On metals with no moment on V to Ni or in an f shell in our tests, it told rightly whether a magnet has a net moment or is an antiferromagnet in 4 of 7, gave moments to 7 of 18 that have no magnetic order, and made weak magnets' moments several times too large. Its competing phases and elements may have used any of our builds. Put on one zero, their energies agreed within 0.13 meV per atom in nine of ten, but about one magnetic run in fifty ended in another state."}, "structure": {"cell": {"a": 6.987, "b": 13.547, "c": 5.384}, "sites": [["La", "2a", 0, 0, 0], ["La", "4g", 0.1443, 0.2816, 0], ["La", "4h", 0.1415, 0.5891, 0.5], ["In", "4h", 0.1069, 0.8468, 0.5], ["Ga", "2c", 0, 0.5, 0]], "relaxed_in": "r²SCAN", "starting_structure": "a calculated one from the Alexandria database"}, "values": {"magnetic_order": "none", "kind_of_order_is_decided_in_this_method": true, "net_moment_μB_per_formula_unit": 0.0}, "ground_state": {"method": "r²SCAN", "program": "dft", "energy_above_hull_meV_per_atom": 13}, "notes_on_the_results": {"notes": ["No lower state came from starting with parallel or opposed spins."]}}